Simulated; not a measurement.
{"step": "Ru(C6H6)(chd)* → Ru(C6H6)* + chd*", "covered_by": "Al*, 24 in the cell, or 14.9 a nm²", "abbreviations": {"chd": "1,3-cyclohexadiene, C6H8", "C6H6": "benzene, C6H6"}, "face": "RuAl(100)", "about": "Part of a network of reactions for the thermal atomic layer deposition of RuAl on itself. The slab was cut from the crystal at rev-vdW-DF2's lattice (a = 2.993 Å), and is 8.8 Å thick, with its lowest 57% of atoms held and Al outermost. In rev-vdW-DF2 it had the lowest surface energy of 8 endings of 5 low-index faces that aren't polar, each in its smallest cell, at chemical potentials midway between those of the film's equilibria with its two neighbouring solids. In rev-vdW-DF2's tests of this slab with Cl, CO and an adatom, a finer k-mesh than the energies' moved an energy of adsorption by up to 0.02 eV (0.9%), a wider cell (where the site was the same) by 0.02 eV (0.9%), and more held layers by 0.02 eV (1.2%), where the percentages are of those energies' mean size.", "method": "Plane-wave PAW DFT in our DFT code. rev-vdW-DF2 made the structures and vibrations, from starts that learned potentials proposed, and r²SCAN+rVV10, optB88-vdW and RPBE are single points on those structures. optB88-vdW is close kin to rev-vdW-DF2, so their agreement shows little. RPBE has no dispersion, so it binds large fragments too weakly, to the slab and to each other. A star marks what is adsorbed. Energies are electronic, with no zero-point energy unless they say so. PET-MAD ran with D3 dispersion. The slab is Al72Ru54, with its lowest 72 atoms held, in a cell of 1.61 nm² by 32.5 Å, with a dipole correction. Its k-mesh is 2×2 shifted for structures and 3×3 for energies, which are extrapolated from a Gaussian smearing of 0.2 eV. Each energy had a search for lower electronic states. rev-vdW-DF2's also tested for a magnet, and the other methods have spin only where it found one. In a bond or a structure the slab's atoms are marked (s) and the layer's (l), and z is from the slab's highest atom under the layer alone. Atoms count as bonded within 1.22 times the sum of their covalent radii plus 0.1 Å, and hollows of different stacking aren't told apart. Wavenumbers are with the slab held still, so by the reduced mass the stretch of a bond to one of its atoms is too low, by up to about half where that atom is much the lighter. The layer is held still too, so the stretch of a heavy atom's bond to one of its light atoms can be several times too low. The layer serves as the surface. Its atoms stay near their places in the lowest arrangement found in which all touch the slab, and none of the slab's moves by over about 1.8 Å. Each energy is taken against that layer alone. Whatever the equation names is added to the whole layer. Whether such a layer would form, or last at a process's temperature, isn't tested here. Each reactant and product is at its lowest found, in a cell of its own with the whole layer. But Ru(C6H6)(chd)* was sought by landing the free molecule, so a lower form may lie behind a barrier. A path may pass through such a form, and the values still count from the given one.", "the_layer_alone_in_rev-vdW-DF2": {"copies_by_their_bonds": {"Al to 4 Al and 1 Ru": 12, "Al to 4 Al": 6, "no bond to the slab": 6}, "contacts_of_bonding_length_between_copies": {"Al–Al": 60}}, "search": "The learned potential PET-MAD began 32 scans, and refined the lowest. DFT tried 3 of its lowest paths, and a lower one may exist. Moves between sites are taken to be faster than the step.", "known_errors": ["Against 15 barriers of small molecules on Ru, Rh, Ir and NiAl, derived from measurements (three are those of functionals that match molecular beams, one of them RPBE), the mean absolute error was 0.41 eV (46% of the mean size) in rev-vdW-DF2, 0.50 (55%) in r²SCAN+rVV10, 0.35 (39%) in optB88-vdW and 0.16 (18%) in RPBE. On average rev-vdW-DF2 put the 7 from the gas 0.56 eV (77%) too low, the 5 splittings on the surface 0.29 eV (31%) too low and the 3 recombinations 0.28 eV (22%) too high. In rev-vdW-DF2, 29 differences between them of over 0.2 eV (0.87 on average) were 58% off, and 86% had the right sign. So rev-vdW-DF2 missed our pass mark (0.2 eV and 25%, with differences under 50% off and 85% right in sign). RPBE met it. Trends between faces are barely tested. No measured case had a halogen, a precursor or a large ligand, or was on Mo or a silicide.", "In all 26 whole reactions that were checked against tabulated enthalpies (of metal halides, carbonyls and RuO₄), all four methods put the way from the gaseous precursor to the film too far uphill, by a mean 1.6 to 1.9 eV a molecule (47% to 57% of the mean size). Their spread doesn't show this error, and how it's shared among the steps is unknown.", "That check is of clean faces. Among spectators only two values were checked, water's binding among O on Ru and CO's barrier to burning among O on Rh (with 0.44 of a layer, against the measured 0.5), and the mean absolute error was 0.18 eV (20% of the mean size) in rev-vdW-DF2, 0.33 (37%) in r²SCAN+rVV10, 0.18 (21%) in optB88-vdW and 0.27 (30%) in RPBE. These are too few for a pass.", "A lower arrangement may exist. A fragment that is no step's reactant has seldom had such a start.", "Of 161 random states and tops on covered faces, a search twice as long from another seed found one lower by over 0.1 eV for 29 (18%), by 1.12 eV at most, and only a higher one for 25. It found one for 1 of the 2 that had none.", "In 14 random cases with no spin in the narrower cells, VASP's r²SCAN+rVV10 gave the saddles' heights over their two ends within 0.008 eV of this program's on average (1.0% of their mean size), and 0.04 eV at worst."], "outcome": "On the lowest proposed path DFT found no saddle, and its products relaxed straight back to the reactants. The path may rise further, so the barrier is a lower bound for it. The top is no stationary point: DFT relaxed it with its reacting coordinates held where PET-MAD's path was highest, and with springs on any other bond within the adsorbate that was about to part.", "top_above_the_reactants_eV": {"covered": {"optB88-vdW": 3.11, "RPBE": 2.85}}, "top_above_the_free_molecule_eV": {"covered": {"r²SCAN+rVV10": 2.4, "optB88-vdW": 2.14, "RPBE": 3.18, "signs": "agree"}}, "rates": {"about": "By transition-state theory, at kT/h over the highest in free energy of the top and the two sides, with no tunnelling, diffusion or count of equivalent paths. Where two fragments meet, a constant is per site, and is to be multiplied by both coverages. The adsorbate's atoms vibrate harmonically on a rigid slab, with imaginary modes and those under 50 cm⁻¹ raised to that, which understates the entropy of what is loosely bound. They leave out the layer's own vibrations and the entropy of its arrangements. The products apart have no energy here, so no rise to them is counted.", "°C": [200, 300, 400], "forward": {"rev-vdW-DF2_zero_point_change_to_the_top_eV": -0.11, "rev-vdW-DF2_prefactor_over_the_top_at_300_°C_per_s": "6.5e+12", "log10_rate_constant_per_s": {"rev-vdW-DF2": [-20.3, -14.5, -10.4], "r²SCAN+rVV10": [-20.3, -14.4, -10.3], "optB88-vdW": [-19.2, -13.5, -9.6], "RPBE": [-16.5, -11.3, -7.7], "range": [3.8, 3.2, 2.7], "range_without_RPBE": [1.1, 1.0, 0.8]}}, "from_the_gas": {"about": "Of an ideal gas that is trapped at every collision, and then either leaves or takes this step, on 15 sites a nm².", "collisions_per_site_and_s_at_10_Pa": [5000.0, 4600.0, 4200.0], "log10_chance_per_collision": {"rev-vdW-DF2": [-29.2, -24.8, -21.6], "r²SCAN+rVV10": [-29.3, -24.9, -21.7], "optB88-vdW": [-26.6, -22.6, -19.7], "RPBE": [-37.7, -31.8, -27.5], "range": [11.1, 9.2, 7.8], "range_without_RPBE": [2.7, 2.3, 2.0]}}}, "in_rev-vdW-DF2": {"apart": {"Ru(C6H6)(chd)*": "no bond to the slab"}, "along_the_path": {"before": {"eV_against_the_top_on_the_structures_mesh": -1.47, "parting_Ru1–C14_Å": 2.08, "bonded": "C to 1 Al (×2)"}, "top": {"eV_against_the_top_on_the_structures_mesh": 0.0, "parting_Ru1–C14_Å": 3.79, "bonded": "C to 1 Al (×2)"}}, "at_the_top": {"bonds_to_the_slab_Å": {"C16–Al(l)": [2.08], "C20–Al(l)": [2.09]}, "own_bonds_Å": {"C2–C4": 1.46, "C4–C6": 1.35, "C6–C8": 1.5, "C8–C11": 1.53, "Ru1–H12": 2.0, "C11–H12": 1.15, "C2–C14": 1.35, "C11–C14": 1.5, "Ru1–C16": 2.53, "Ru1–C18": 2.08, "C16–C18": 1.5, "C18–C20": 1.5, "Ru1–C22": 2.13, "C20–C22": 1.5, "Ru1–C24": 2.1, "C22–C24": 1.43, "Ru1–C26": 2.09, "C16–C26": 1.5, "C24–C26": 1.44}, "bader_charge_e": -0.95, "bader_charges_e": {"Ru1": 0.34, "C2": -0.03, "C4": -0.03, "C6": -0.04, "C8": 0.05, "C11": 0.04, "C14": -0.04, "C16": -0.52, "C18": -0.09, "C20": -0.51, "C22": -0.1, "C24": -0.1, "C26": -0.1}, "work_function_eV": {"the_layer_alone": 4.27, "with_it": 3.51}, "wavenumbers_cm-1": "19 23 33 41 47 66 79 89 96 110 156 174 227 298 355 389 413 454 475 497 514 532 539 557 584 648 744 753 795 822 843 856 871 893 905 920 930 934 952 955 967 980 982 994 1035 1048 1057 1071 1085 1095 1135 1165 1193 1217 1263 1273 1276 1312 1324 1327 1358 1375 1398 1412 1417 1564 1636 2396 2867 2953 2973 2980 2983 3007 3020 3029 3039 3061 3069 3084 3088", "structure_Å": "Ru1 0.00 0.00 7.13; C2 1.57 4.23 7.27; H3 2.44 4.66 6.77; C4 0.24 4.74 6.93; H5 0.14 5.39 6.05; C6 -0.83 4.43 7.68; H7 -1.81 4.84 7.46; C8 -0.66 3.58 8.91; H9 -1.59 3.05 9.16; H10 -0.44 4.24 9.78; C11 0.50 2.59 8.76; H12 0.14 1.78 8.02; H13 0.72 2.08 9.71; C14 1.71 3.22 8.15; H15 2.69 2.79 8.36; C16 0.13 1.52 5.11; H17 0.43 2.50 5.51; C18 -1.14 1.02 5.73; H19 -1.87 1.79 6.02; C20 -1.69 -0.27 5.18; H21 -2.65 -0.55 5.65; C22 -0.62 -1.27 5.53; H23 -0.88 -2.32 5.62; C24 0.77 -0.92 5.40; H25 1.54 -1.70 5.44; C26 1.14 0.47 5.44; H27 2.20 0.73 5.45; Al(l) 0.07 1.89 3.07; Al(l) -2.10 -0.30 3.14"}}, "notes": ["On the clean face's lowest proposed path DFT found no saddle, as it only rises towards the products, so there is no top to compare.", "Ru(C6H6)(chd)* is taken as it lands from the gas, with no full bond from its Ru to the slab. A form with one may be much lower, and may be the one in which it lands on another face.", "In RPBE the reactant lies above the free molecule at this structure, so barriers and rates from that state mean little there."], "doubts": ["Some of these results are doubtful; see the notes after them."], "notes_on_the_results": {"doubts": ["The layer itself may not last. In rev-vdW-DF2 a structure of it in which a copy rose out of contact with the slab lay 0.27 eV lower, and was set aside."]}, "run_times": ["a search for a fragment's layers with the learned potential PET-MAD (162 atoms): 1,801 s on 16 vCPUs (AMD EPYC).", "anneals by molecular dynamics, and relaxations with a learned potential, and not DFT (150 atoms): 136 s on one shared H100.", "relaxations with a learned potential, and not DFT (150 atoms): 1 s on one shared H100.", "rev-vdW-DF2 relaxation of a slab in our DFT code, 4 runs (150 atoms): 68 to 233 s each on 16 vCPUs (AMD EPYC, Intel Xeon).", "rev-vdW-DF2 single point on a slab in our DFT code, with a search for lower electronic states, 3 runs (150 atoms): 96 to 552 s each on 16 vCPUs (AMD EPYC, Intel Xeon).", "a search for a fragment's poses with the learned potential PET-MAD (177 atoms): 2,142 s on 16 vCPUs (Intel Xeon).", "a search for a step's saddles with the learned potential PET-MAD (177 atoms): 3,818 s on 16 vCPUs (AMD EPYC).", "rev-vdW-DF2 search for a saddle and its ends in our DFT code, with the learned potential PET-MAD choosing the steps (177 atoms): 6,332 s on 16 vCPUs (AMD EPYC).", "r²SCAN+rVV10 single point on a slab in our DFT code, with a search for lower electronic states, 2 runs (150 to 177 atoms): 295 to 994 s each on 16 vCPUs (AMD EPYC, Intel Xeon).", "optB88-vdW single point on a slab in our DFT code, with a search for lower electronic states, 2 runs (150 to 177 atoms): 183 to 342 s each on 16 vCPUs (Intel Xeon).", "RPBE single point on a slab in our DFT code, with a search for lower electronic states, 2 runs (150 to 177 atoms): 105 to 125 s each on 16 vCPUs (AMD EPYC, Intel Xeon).", "a run of our DFT code that needed more memory (177 atoms): 523 s on 16 vCPUs (Intel Xeon).", "rev-vdW-DF2 single point on a slab in our DFT code, with a search for lower electronic states (177 atoms): 260 s on 32 vCPUs (AMD EPYC).", "rev-vdW-DF2 force constants of an adsorbate by finite differences in our DFT code, 5 runs (177 atoms): 829 to 4,261 s each on 16 vCPUs (AMD EPYC, Intel Xeon)."]}